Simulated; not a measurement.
{"formula": "RbCeS2", "space_group": "R-3m", "property": "band gap and magnetic moments under pressure", "method": {"name": "r²SCAN+rVV10, from cells of slightly less and more volume with the shape and atoms relaxed, at 0 K", "program": "dft", "known_error": "In our tests of r²SCAN on nine mostly stiff crystals without moments, the gap's dE/d ln V was on average 1.0 eV from the measured one and its dE/dP 7 meV per GPa, though a soft crystal's error per GPa can be many times that, and those tests say nothing of a magnet's slopes."}, "notes": ["The remaining notes are on the crystal's structure and ground state.", "r²SCAN leaves the 4f electron of trivalent Ce at the Fermi level, which can make an insulator a metal. A partly filled 4f shell has several states in r²SCAN, and a calculation can end in one that is up to 0.1 eV per atom above the lowest.", "r²SCAN+rVV10 can choose the wrong magnetic order, or give one to a crystal that really has none."], "caution": "The crystal's structure or ground state is in some doubt; see the notes after the results.", "values": {"gap_slope_with_pressure_meV_per_GPa": -103, "gap_slope_with_log_volume_eV": 4.41, "least_direct_gap_slope_with_log_volume_eV": 4.35, "log_moment_slope_with_log_volume": 0.08, "hydrostatic_bulk_modulus_GPa": 42.6}, "structure": {"cell": {"a": 4.243, "c": 22.773}, "sites": [["Rb", "3a", 0, 0, 0], ["Ce", "3b", 0, 0, 0.5], ["S", "6c", 0, 0, 0.2331]], "relaxed_in": "r²SCAN+rVV10", "starting_structure": "a measured one from the Crystallography Open Database"}, "ground_state": {"method": "r²SCAN+rVV10", "program": "dft", "energy_above_hull_meV_per_atom": 0, "band_gap_eV": 0.8, "magnetic_order": "ferromagnetic", "kind_of_order_is_decided_in_this_method": false}, "notes_on_the_results": {"notes": ["With 2% less and more volume (steps of 0.02 in ln V), and the shape and atoms relaxed, in the same magnetic order, the pressure changes by +0.89 and −0.81 GPa, which is a bulk modulus of 42.6 GPa. Each 1% of volume changes a by 0.30% and c by 0.40%.", "The r²SCAN+rVV10 gap changes by −89 meV when squeezed and by +87 meV when stretched, so dE/d ln V is 4.41 eV and dE/dP is −103.5 meV per GPa.", "The least direct gap changes by −88 meV when squeezed and by +86 meV when stretched, so its dE/d ln V is 4.35 eV and its dE/dP is −102.1 meV per GPa.", "The integral of the spin density's size, which is 0.28 μB per atom, changes by −0.17% when squeezed and by +0.17% when stretched, so d ln m/d ln V is 0.08. The net moment doesn't change.", "The remaining notes are on the crystal's structure and ground state.", "The magnetic order is undecided, since the lowest states are too close to rank with confidence.", "The gap depends on the order: in r²SCAN+rVV10 and on the same k-points, another state, with opposed spins and no net moment, has a gap that is 0.07 eV wider.", "Beside the open 4f shell of trivalent Ce, the gap in r²SCAN+rVV10 usually opens at the 4f levels, and one of this size was typically a third of HSE06's in our tests."]}, "run_times": {"this_property": ["r²SCAN+rVV10 relaxation in a fixed cell, 5 runs (4 atoms, 392 k-points, spin-polarised): from 23 s (1 step) to 34 s (3 steps) on 16 vCPUs (AMD EPYC), summing to 2.4 min.", "r²SCAN+rVV10 single point with band energies, 3 runs (4 atoms, 392 k-points, bands at 41 k-points, spin-polarised): 30 to 40 s each on 4 vCPUs (AMD EPYC), summing to 1.7 min.", "Together these used 45 vCPU-minutes."]}}